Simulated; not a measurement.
{"formula": "Ca2Pt4Zn3", "space_group": "Cmce", "property": "Bader charges", "method": {"name": "r²SCAN, with Bader's analysis of the density", "program": "our DFT code", "known_error": "In our tests on over 100 crystals, our DFT code's and VASP's mean charges of an element differed by 0.01 e in the median, and by about 0.3 e at most, in perchlorates, where our DFT code's match a calculation with all the electrons."}, "notes": ["Sites are numbered by element in the order of the structure's list, and are given only where an element's atoms differ by 0.05 e or more.", "A Bader charge is not an oxidation state: in a salt it's usually smaller, and in an alloy it also counts how the atoms share the space.", "Our own script averages the atoms' charges, and gives any maximum of the density on a bond between two like atoms of a non-metal or metalloid to those atoms.", "Electrons between the atoms, as in an electride, count as an atom's unless the density has a maximum there.", "The values leave out spin–orbit coupling."], "structure": {"cell": {"a": 5.581, "b": 15.348, "c": 7.394}, "sites": [["Ca", "8f", 0, 0.1031, 0.4063], ["Pt", "8e", 0.25, 0.4323, 0.25], ["Pt", "8f", 0, 0.1737, 0.0181], ["Zn", "4a", 0, 0, 0], ["Zn", "8e", 0.25, 0.2638, 0.25]], "relaxed_in": "r²SCAN", "starting_structure": "a calculated one from the Alexandria database"}, "values": {"mean_charges_e": {"Ca": 1.41, "Pt": -1.0, "Zn": 0.4}, "charges_of_unlike_sites_e": {"Pt1": -0.93, "Pt2": -1.08}, "mean_basin_volumes_Å3": {"Ca": 12.7, "Pt": 23.5, "Zn": 13.0}}, "ground_state": {"method": "r²SCAN", "program": "our DFT code", "energy_above_hull_meV_per_atom": 33, "magnetic_order": "none"}, "run_times": {"this_property": ["Our DFT code, r²SCAN single point with Bader charges (18 atoms, 320 k-points): 30 s on 16 vCPUs (Intel Xeon)."]}}